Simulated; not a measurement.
{"property": "adsorption energy", "adsorbate": "SiHMe3", "adsorbate_name": "trimethylsilane", "adsorbate_formula": "C3H10Si", "surface": "bare TiN(100)", "series": ["Adsorption of trimethylsilyl compounds, Me3SiX, on bare TiN(100), changing the group X", "Adsorption of the methylsilanes on bare TiN(100), changing the number of methyl groups", "Adsorption of SiHMe3 on the metals, nitrides and oxides that meet in selective deposition, changing the surface"], "definition": "The energy of the slab with one adsorbate, less those of the relaxed clean slab and the free adsorbate, so that a negative one means binding. It has no zero-point, thermal or spin–orbit term.", "method": "Plane-wave PAW DFT, with a dipole correction and Gaussian smearing of 0.2 eV, extrapolated to none. r²SCAN+rVV10 relaxed the slabs at a cutoff of 570 eV with a shifted 2×2 mesh, and their energies are single points with a Γ-centred 3×3 mesh. rev-vdW-DF2 and vdW-DF2 each relaxed the lowest structure and its references again, with no search of its own (so a looser form may be lower in it) and with the slab scaled to its own lattice, at 510 eV (570 for vdW-DF2). The free adsorbate is in a box, at Γ with 0.01 eV of smearing, relaxed from a conformer that the learned potential OrbMol chose. The DFT code's cutoffs are the middle of a smooth edge, and its single points have its search for lower electronic states. The slab's runs have no spin.", "slab": "The slab was cut from the bulk crystal, with 4 atomic layers. The lowest 2 are held at the bulk's places. Its cell has 52 Ti and 52 N, and one adsorbate on one side, which is 0.86 per nm².", "search": "The learned potential PET-MAD with D3 and another learned potential proposed poses from 240 starts and 48 further moves. DFT took a few steps in 10 trials, and went on to relax 3. The search was for the whole molecule, and didn't look for its reactions, whose products may lie much lower. Starts were put in contact, so a barrier may lie between the gas and a structure here.", "known_errors": "Against 5 measured energies of small molecules on RuO₂, IrO₂ and TiN, r²SCAN+rVV10 failed our check. It missed them by 0.47 eV on average (41% of their mean), mostly binding too strongly. The other methods' errors in the energies were 31% in rev-vdW-DF2, 17% in vdW-DF2 and 36% in RPBE. None of those adsorbates had Si. Against the RPA on its own structures, on Cu, Ru, Mo and TiN, r²SCAN+rVV10 bound molecules more strongly by 0.42 eV on average (44%, in 38 cases), and atoms and radicals by 0.45 eV (12%, in 17). rev-vdW-DF2 did so by 21% and 13%. In 70 random cases, two searches that were at least as thorough as this one differed by over 0.05 eV in five (by up to 1.2 eV, or about 50%), and in a sixth only one of them found a minimum with the molecule whole. So a lower structure is missed in a few per cent or more. In 25 cases, 1.3 to 2 times the area moved the energy by 0.02 eV on average (1%), and 0.19 at most. On ten metallic faces two more held layers moved CO's and O's energies by 0.06 eV on average (2%), and by 0.13 at most. ", "adsorption_energy_eV": {"r²SCAN+rVV10": -0.73, "rev-vdW-DF2": -0.61, "vdW-DF2": -0.53}, "agreement": "The 3 functionals agree on the sign. They span 0.20 eV, or 27% of r²SCAN+rVV10's value.", "log10_of_the_desorption_rate_per_s": {"about": "Only an estimate, which takes the binding energy for the barrier. Its prefactor of 1e16 per second is assumed, and could be off by two or three powers of ten. Each 0.1 eV of error in the energy is about another, and r²SCAN+rVV10 mostly binds too strongly, so the true rate is probably higher, and may lie outside the range. A reaction may come first.", "150 °C": {"r²SCAN+rVV10": 7, "range_over_the_functionals": [7, 10]}, "300 °C": {"r²SCAN+rVV10": 10, "range_over_the_functionals": [10, 11]}}, "in_r²SCAN+rVV10": {"geometry": {"about": "A bond here is a distance within 0.4 Å of the sum of two covalent radii, or 0.3 Å with H.", "binding": "1 of its H is bonded to 1 Ti of the surface.", "bonds_to_the_surface": {"adsorbate H (which had bonds to 1 Si) to surface Ti (which had 5 N among its neighbours)": {"ang": [2.07], "bond_index_ICOBI": [0.1]}}, "height_of_its_lowest_C_over_the_outermost_N_and_Ti_ang": 3.12, "its_most_changed_bonds_free_and_adsorbed_ang": {"Si–H": [[1.492, 1.504]]}, "largest_move_in_the_slab_but_for_H_ang": {"Ti": 0.04}, "shortest_distance_to_its_periodic_images_ang": 6.1}, "parts_of_the_energy_eV": {"straining_the_slab": 0.02, "straining_the_adsorbate": 0.06, "between_its_periodic_images_without_the_slab": 0.0, "joining_the_two_in_those_shapes": -0.81}, "rVV10's_term_within_the_whole_eV": -0.39, "bader_charges_e": {"net_on_the_adsorbate's_atoms": -0.04, "at_its_closest_bonds_before_and_after": {"adsorbate H (which had bonds to 1 Si)": [-0.72, -0.73], "surface Ti (which had 5 N among its neighbours)": [1.84, 1.83]}}, "dipole_of_the_free_adsorbate_debye": 0.62, "work_function_clean_and_covered_eV": [2.78, 2.33], "d_band_centre_of_the_clean_site_from_the_fermi_level_eV": {"Ti": 0.83}, "other_relaxed_structures": [{"binding": "Its H is near enough to the surface's Ti for a long or partial bond.", "closest_bonds": ["adsorbate H (which had bonds to 1 C) to surface Ti (which had 5 N among its neighbours), 2.44 Å"], "energy_from_the_same_zero_eV": -0.54}], "structure": {"about": "In Å, from the slab's nearest atom, with z along the outward normal.", "cell_ang": [[10.77, 0.0, 0.0], [0.0, 10.77, 0.0], [0.0, 0.0, 27.0]], "adsorbate": ["Si 0.17 -0.85 3.20", "H -0.02 0.11 2.07", "C 1.90 -1.56 3.15", "H 1.99 -2.39 2.46", "H 2.20 -1.93 4.14", "H 2.62 -0.78 2.87", "C -1.16 -2.16 3.15", "H -0.92 -2.97 2.45", "H -2.12 -1.73 2.86", "H -1.30 -2.63 4.14", "C -0.04 0.23 4.71", "H -1.03 0.69 4.73", "H 0.07 -0.35 5.63", "H 0.70 1.03 4.73"], "nearest_atoms_of_the_slab": ["Ti 0.00 0.00 0.00", "Ti -1.66 -2.49 -0.03", "Ti 2.49 -1.66 -0.03", "N -0.42 2.08 0.11", "N 2.90 -3.73 0.12", "N -1.24 -4.56 0.12", "N 0.42 -2.08 0.10", "N 2.08 0.42 0.11", "N -2.08 -0.42 0.11", "Ti 0.83 -4.15 -0.05", "N -3.73 -2.90 0.12", "N 4.56 -1.24 0.12", "Ti 1.66 2.49 -0.04", "Ti -2.49 1.66 -0.04", "Ti -4.14 -0.83 -0.04", "Ti 4.14 0.83 -0.04"]}}, "as_the_other_functionals_relaxed_it": {"rev-vdW-DF2": {"lattice_longer_by_percent": 0.1, "bond_from_its_H_to_Ti_ang": 2.08}, "vdW-DF2": {"lattice_longer_by_percent": 2.5, "bond_from_its_H_to_Ti_ang": 2.15}}, "orbital_levels_from_the_vacuum_eV": {"about": "An empty level within 1.2 eV of the vacuum is left out.", "r²SCAN+rVV10": {"free_adsorbate": {"highest_filled": -7.49}}}, "runs_below": "They are those on the slab with its adsorbate, and any that ran out of memory. The references' had like inputs, and are left out with their warnings. The first steps were stopped after six on purpose, which the DFT code can call a failure.", "run_times": ["relaxations with a learned potential, and not DFT (118 atoms): 30 s on one shared H100.", "search for poses with the learned potential PET-MAD-S 1.6.0 and D3 (118 atoms): 1,345 s on 16 vCPUs (AMD EPYC).", "r²SCAN+rVV10 first steps from several poses in the DFT code, 3 runs (118 atoms): 816 to 1,502 s each on 8 vCPUs (AMD EPYC).", "r²SCAN+rVV10 relaxation, 3 runs (118 atoms): 146 to 751 s each on 8 vCPUs (AMD EPYC).", "r²SCAN+rVV10 single point, 2 runs (118 atoms): 337 to 536 s each on 16 vCPUs (AMD EPYC).", "run in the DFT code that needed more memory: 362 s on 8 vCPUs (AMD EPYC).", "rev-vdW-DF2 relaxation (118 atoms): 299 s on 8 vCPUs (AMD EPYC).", "rev-vdW-DF2 single point (118 atoms): 72 s on 16 vCPUs (Intel Xeon).", "vdW-DF2 relaxation (118 atoms): 564 s on 8 vCPUs (AMD EPYC).", "vdW-DF2 single point (118 atoms): 135 s on 16 vCPUs (AMD EPYC)."]}